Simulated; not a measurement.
{"formula": "HfIrGa", "space_group": "P-62m", "property": "Mössbauer parameters", "of": {"nucleus": "193Ir"}, "method": {"name": "r²SCAN", "program": "dft", "known_error": "These runs use the DFT code's usual PAW data, as the ground state did."}, "notes": ["The hyperfine field rests on the calculated magnetic order, leaves out its orbital and dipolar parts, which can be as large, and isn't given as a value. It has hardly been tested at this nucleus, and may be several times off.", "Spin–orbit coupling is left out, which can move the gradients at and beside Hf and Ir. In our tests it moved some heavy elements' by next to nothing, and Bi's in Bi₂Se₃ by over half.", "The gradients are those of the magnetic state, whose order, uneven filling of the orbitals or slight distortion can give a site a gradient or an asymmetry that the structure's symmetry forbids."], "caution": "The crystal's structure or ground state is in some doubt; see the notes after the results.", "values": {"sites": {"Ir1": {"isomer_shift_mm_per_s": 0.09, "quadrupole_splitting_mm_per_s": 7.1, "Vzz_1e21_V_per_m2": 46.0, "asymmetry": 0, "Vzz_axis": "along c", "contact_hyperfine_field_T": null}, "Ir2": {"isomer_shift_mm_per_s": 1.12, "quadrupole_splitting_mm_per_s": 6.2, "Vzz_1e21_V_per_m2": 40.2, "asymmetry": 0, "Vzz_axis": "along c", "contact_hyperfine_field_T": null}}, "mean_isomer_shift_mm_per_s": 0.78}, "structure": {"cell": {"a": 7.363, "c": 3.191}, "sites": [["Hf", "3f", 0.3854, 0, 0], ["Ir", "1a", 0, 0, 0], ["Ir", "2d", "1/3", "2/3", 0.5], ["Ga", "3g", 0.7209, 0, 0.5]], "relaxed_in": "r²SCAN", "starting_structure": "a calculated one, made by putting other elements into a structure from the Materials Project or the Crystallography Open Database and relaxing it with the learned potential PET-OMat"}, "ground_state": {"method": "r²SCAN", "program": "dft", "energy_above_hull_meV_per_atom": 0, "magnetic_order": "ferromagnetic", "kind_of_order_is_decided_in_this_method": false}, "notes_on_the_results": {"notes": ["The parameters are for atoms at rest. Velocities are for the γ ray of 73 keV. The splitting has the sign of eQVzz, for the ground level's tabulated quadrupole moment Q of +751 mb (Stone, IAEA, INDC(NDS)-0833, 2021). A site's number counts its element's sites in the structure's order.", "At Ir1 the calculation gives a contact hyperfine field of +39.8 T, counted as positive along the crystal's net spin moment.", "At Ir2 the calculation gives a contact hyperfine field of +1.2 T, counted as positive along the crystal's net spin moment.", "By Löwdin's projections in the DFT code, Ir1's d orbitals hold 7.99 electrons, and dxy + dx²−y² − (dxz + dyz)/2 − dz² is +0.14, with z along the axis of Vzz; Ir2's d orbitals hold 7.95 electrons, and dxy + dx²−y² − (dxz + dyz)/2 − dz² is +0.10, with z along the axis of Vzz. These counts move charge from anions to cations, so they compare only between sites with like neighbours, and to about 0.03 electron. A positive imbalance makes Vzz more positive, but uneven p orbitals, which aren't counted, often outweigh it.", "The isomer shift is against Ir metal, from the density at the nucleus by a straight line that is fitted to the measured shifts of 7 sites. So few sites make the known error itself unsure, and five of them are complex ions, which we calculated in salts of our own choice.", "The remaining notes are on the crystal's structure and ground state.", "The magnetic order is undecided, since the lowest states are too close to rank with confidence. DFT often gives a metal weak moments that the real one lacks, so this one's may not be real.", "Spin–orbit coupling takes the ground state's density of states at the Fermi level from 0.31 to 0.24 per eV per atom.", "Spin–orbit coupling takes the ground state's largest spin moment from 0.20 to 0.12 μB."]}, "run_times": {"this_property": ["r²SCAN single point with electric field gradients (9 atoms, 3,146 k-points, spin-polarised): 3.4 min on 16 vCPUs (Intel Xeon).", "r²SCAN single point with electric field gradients on a coarser k-mesh as a check (9 atoms, 1,620 k-points, spin-polarised): 2.8 min on 4 vCPUs (Intel Xeon).", "r²SCAN single point (9 atoms, 768 k-points, spin-polarised): 2.8 min on 4 vCPUs (AMD EPYC).", "Together these used 76 vCPU-minutes."]}}